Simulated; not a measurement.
{"formula": "Sr2AgHfS5", "space_group": "Cmc2_1", "property": "orbital make-up of the electronic states", "method": {"name": "r²SCAN, with Löwdin's projections of the states", "program": "our DFT code", "known_error": "In our tests on 61 crystals, our DFT code and VASP agreed within 0.05 eV on a centre and 1 point on a share nine times in ten, but another choice of orbitals often changes a share by 10 to 60% of itself, and typically moves a centre by 0.1 eV, or by 0.3 for an early metal's d and 0.7 for a metal's p."}, "notes": ["Our DFT code projects the states on free atoms' orbitals, made orthogonal by Löwdin's method, and our own script averages over energy, so counts and shares are approximate.", "A shell's centre is the mean energy of the middle 80% of its filled states, over all its element's atoms, and its marks are the means around their 10% and 90% points. Its count includes its share of the bonds, so a formally empty shell has one too.", "Energies are from the Fermi level, and states are counted down to −12 eV, or −17 for Hf 5d and S 3p. A shell may have gaps between its marks, so its centre is a mean and needn't be a level. Weight in a distant band can pull a mark far out, and the centre too.", "Densities of states are of both spins, and are converged to about 5%, except beside narrow peaks and in dips. Those at the Fermi level are averaged over about 0.1 eV, so beside a steep edge they take in its tail.", "The rest of the states lies in shells that aren't named, such as most elements' outer s, or in no orbital, as between the atoms. Most metals' empty p shells aren't projected on, so their neighbours' counts and shares take in part of that weight.", "The empty d shell of Sr is projected on for the shares, and not for the counts.", "The d shell of Sr is wide enough to take in part of the neighbours' states, so its weight at the Fermi level can be too high.", "These states are calculated without spin–orbit coupling, which would split Hf 5d."], "structure": {"cell": {"a": 3.843, "b": 17.55, "c": 12.339}, "sites": [["Ag", "4a", 0, 0.0357, 0], ["Sr", "4a", 0, 0.3719, 0.141], ["Sr", "4a", 0, 0.3873, 0.7619], ["Hf", "4a", 0, 0.2875, 0.439], ["S", "4a", 0, 0.0038, 0.6842], ["S", "4a", 0, 0.1462, 0.4467], ["S", "4a", 0, 0.2003, 0.0789], ["S", "4a", 0, 0.2152, 0.7982], ["S", "4a", 0, 0.4337, 0.3935]], "relaxed_in": "r²SCAN", "starting_structure": "a calculated one from the Alexandria database"}, "values": {"filled_shells": {"Ag 4d": {"electrons_per_atom": 9.6, "centre_eV": -3.9, "lower_mark_eV": -5.1, "upper_mark_eV": -1.6}, "Hf 5d": {"electrons_per_atom": 2.5, "centre_eV": null, "lower_mark_eV": null, "upper_mark_eV": -1.6}, "S 3p": {"electrons_per_atom": 5.0, "centre_eV": -2.32, "lower_mark_eV": -4.4, "upper_mark_eV": -0.7}}, "states_at_the_fermi_level_per_eV_per_atom": 0.31, "mean_states_per_eV_per_atom_in_ranges_from_the_fermi_level": {"−1.5 to 0 eV": 0.7, "−0.3 to 0 eV": 0.34, "0 to 0.3 eV": 0.24, "0 to 1.5 eV": 0.081}, "shares_at_the_fermi_level_percent": {"S 3p": 74, "Ag 4d": 16, "Sr 4d": 3, "Hf 5d": 2, "the rest": 4}, "states_at_the_fermi_level_per_eV_per_atom_of_its_element": {"Ag 4d": 0.45, "Sr 4d": 0.046, "Hf 5d": 0.066, "S 3p": 0.41}}, "ground_state": {"method": "r²SCAN", "program": "our DFT code", "energy_above_hull_meV_per_atom": 87, "magnetic_order": "none"}, "notes_on_the_results": {"notes": ["Part of Hf 5d lies far down, among the s bands, which pull its lower mark down to −11.7 eV, and can pull its centre too, which comes out at −3.94 eV, so neither is given as a value.", "Within 1.5 eV of the Fermi level the density of states, per eV and atom and averaged over about 0.1 eV, is highest (1.21) at −1.35 eV. It stays above half of that from −2.48 to −0.83 eV, which reaches beyond those 1.5 eV. Unaveraged, it is under 0.002, as in a gap or a very light band, from about +0.67 to +1.27 eV."]}, "run_times": {"this_property": ["Our DFT code, r²SCAN single point with density of states, 2 runs (18 atoms, 300 k-points, 1,944-point k-mesh for the density of states): 3.5 to 3.9 min each on 16 vCPUs (AMD EPYC).", "Of these, the runs added for the analysis of the shells (methods run: r²SCAN) used 57 vCPU-minutes.", "Of these, the runs added for the analysis of the Fermi level (methods run: r²SCAN) used 63 vCPU-minutes.", "A calculation may also rest on runs that weren't added for it."]}}